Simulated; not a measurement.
{"formula": "CsKPtSe2", "space_group": "Imm2", "property": "electric field gradients and quadrupole couplings", "method": {"name": "r²SCAN+rVV10", "program": "dft", "known_error": "In our tests on 74 crystals, 83 quadrupole couplings of various elements lay typically 10% from the measured ones, and within 25% four times in five, though small ones can be far off."}, "notes": ["The gradients are for atoms at rest. Vzz is the tensor's principal value of largest size. A coupling is the size of eQVzz/h, for the isotope's tabulated quadrupole moment Q (Stone, IAEA, INDC(NDS)-0833, 2021).", "Spin–orbit coupling is left out, which can move the gradients at and beside Pt. In our tests it moved some heavy elements' by next to nothing, and Bi's in Bi₂Se₃ by over half.", "The remaining notes are on the crystal's structure and ground state.", "The gap in r²SCAN+rVV10 is typically 20 to 30% too narrow, by our tests."], "caution": "Some of these results are doubtful; see the notes after them.", "structure": {"cell": {"a": 3.792, "b": 7.657, "c": 10.147}, "sites": [["Cs", "2a", 0, 0, 0], ["K", "2a", 0, 0, 0.3956], ["Pt", "2b", 0, 0.5, 0.1911], ["Se", "4d", 0, 0.2114, 0.6912]], "relaxed_in": "r²SCAN+rVV10", "starting_structure": "a calculated one from the Open Quantum Materials Database"}, "values": {"sites": {"Cs": {"Vzz_1e21_V_per_m2": 7.99, "asymmetry": 0.51, "isotope": "133Cs", "quadrupole_coupling_size_MHz": 0.663, "highest_NQR_line_MHz": 0.138}, "K": {"Vzz_1e21_V_per_m2": -1.44, "asymmetry": 0.88, "Vzz_axis": "along c", "isotope": "39K", "quadrupole_coupling_size_MHz": 2.11, "highest_NQR_line_MHz": 1.18}, "Pt": {"Vzz_1e21_V_per_m2": null}, "Se": {"Vzz_1e21_V_per_m2": -23.6, "asymmetry": 0.43}}}, "ground_state": {"method": "r²SCAN+rVV10", "program": "dft", "energy_above_hull_meV_per_atom": 27, "magnetic_order": "none"}, "notes_on_the_results": {"notes": ["In 10²¹ V/m², Vzz comes out as −7.51 (asymmetry 0.77) at Pt. That isn't given as a value, since it's what is left of large parts that cancel, on which our codes have disagreed.", "Where the asymmetry is near 1, Vzz's sign and axis say little."]}, "run_times": {"this_property": ["r²SCAN+rVV10 single point with electric field gradients (5 atoms, 288 k-points): 29 s on 4 vCPUs (Intel Xeon)."]}}